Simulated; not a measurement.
{"formula": "CaLaAgTe3", "space_group": "P2_1/m", "property": "point defect", "of": {"defect": "Sr on Ag's site"}, "method": {"name": "HSE06 supercell at one k-point, with the atoms held where r²SCAN+rVV10 left them after a search in PBEsol, and corrected for its size", "program": "VASP 6.6.1, with our DFT code for the band gap and the permittivities, and pydefect 0.10.1 for the correction"}, "notes": ["Charges from +1 to −1 were calculated, in a supercell of 48 atoms whose images lie 11.7 Å apart. There, at one mean-value k-point, away from Γ, VASP relaxed ten defect structures with PBEsol, and then, with r²SCAN+rVV10, the best at each charge that the defect held. A relaxation stops, often at its first step in the second functional, once it is predicted to gain under 4 meV more in the first or 8 meV in the second, and that gain is counted. One that runs out of steps may have up to 50 meV left. The size correction (after Kumagai and Oba) uses a static permittivity of 12.6 to 17.5 by axis.", "Only the nearest neighbours are listed, so longer bonds may be left out.", "A shallow level's depth isn't the hybrid's own, since the model takes its mass and permittivity from the study in r²SCAN.", "The remaining notes are on the crystal's structure and ground state.", "r²SCAN+rVV10 puts Cu's and Ag's filled d levels too high, so such a compound's gap is typically 0.6 to 1.1 eV too narrow, and can close.", "With spin–orbit coupling a gap in r²SCAN+rVV10 is usually too narrow, so it needn't be nearer the real one than the gap without."], "caution": "Some of these results are doubtful; see the notes after them.", "values": {"host_band_gap_eV": 1.25, "stable_charges": [1, 0], "transition_levels": [{"charges": "+1/0", "above_valence_band_eV": 1.23, "below_conduction_band_eV": 0.03, "kind": "shallow donor"}]}, "structure": {"cell": {"a": 8.944, "b": 4.37, "c": 9.805, "beta": 102.97}, "sites": [["Ag", "2e", 0.0803, 0.25, 0.0794], ["Ca", "2e", 0.6685, 0.25, 0.6651], ["La", "2e", 0.1865, 0.25, 0.7419], ["Te", "2e", 0.0867, 0.25, 0.3697], ["Te", "2e", 0.5815, 0.25, 0.3374], ["Te", "2e", 0.7459, 0.25, 0.9963]], "relaxed_in": "r²SCAN+rVV10", "starting_structure": "a calculated one from the Alexandria database"}, "ground_state": {"method": "r²SCAN+rVV10", "program": "our DFT code", "energy_above_hull_meV_per_atom": 21, "magnetic_order": "none"}, "notes_on_the_results": {"notes": ["VASP then ran HSE06 on two of the defect's structures and on the perfect cell, with the atoms held. Those are the states that were stable in r²SCAN or might become so, and the hybrid hasn't tested any other charge. The valence-band top is the perfect cell's highest level, moved by r²SCAN's step from its k-point to the true top, and the gap of 1.3 eV is HSE06's by our DFT code. These values leave out spin–orbit coupling, which narrows the ground state's gap by 0.20 eV.", "As the Fermi level rises through the gap, the defect's charge goes from +1 to 0. (+1/0) is shallow: no deeper state of its electron was found, and a hydrogen-like model with a calculated band mass of 0.41 free-electron masses binds it by roughly 0.025 eV. No negative state was found to be stable in the gap.", "Counting from the valence-band top, the study from r²SCAN+rVV10's energies, in the same gap, has (+1/0) shallow, about 0.025 eV from the conduction-band bottom by a hydrogen-like model.", "At a charge of +1, it has 4 Te at 3.00 to 3.23 Å, 2 Ag at 3.29 Å and 2 Ca at 3.58 Å, where Ag had 4 Te at 2.83 to 2.92 Å, 2 Ag at 2.87 Å and 2 Ca at 3.68 Å, and lies 0.6 Å off the site.", "In HSE06 some of the charge is in a band at a charge of 0, so that state is left out.", "Much of the conduction-band bottom lies on La, whose 4f levels r²SCAN+rVV10 misplaces, so the defect's levels are less sure than usual. At a charge of −1 the extra electrons spread widely from each of the search's usual starting structures that settled in PBEsol, whose conduction band lies too low. So four distorted starting structures were relaxed again at a k-point where that band lies 0.46 eV higher. The lowest structure that kept those electrons localised gave no such state back at the usual k-point, with its atoms held. A DX centre isn't ruled out.", "These further numbers aren't settled. A state at a charge of 0 isn't counted, since some of the charge is in a band. If it is counted, then by HSE06's own states, at +1 and 0, (+1/0) lies 0.20 eV inside the conduction band. The energy of so spread an electron depends on the cell. At its one k-point, the perfect crystal's lowest empty level lies 0.45 eV above the conduction-band bottom, and the electron gains up to 0.09 eV by exchange with itself."], "on_the_method": {"known_error": "Twenty donors' levels were 0.13 eV from measured ones on average, but the eight deeper than 0.1 eV were 0.3 off and the worst 1.2."}}, "run_times": {"this_property": ["Our DFT code, r²SCAN single point, 2 runs (12 atoms): 14 s (24 k-points) and 23 s (100 k-points) on 4 vCPUs (AMD EPYC).", "Our DFT code, r²SCAN single point with band energies, 2 runs (12 atoms, 72 k-points): 11 s (bands at 33 k-points) and 19 s (bands at 124 k-points) on 16 vCPUs (AMD EPYC).", "Our DFT code, r²SCAN single point with band energies, 2 runs (12 atoms): 15 s (48 k-points, bands at 4 k-points) and 20 s (72 k-points, bands at 22 k-points) on 4 vCPUs.", "Our DFT code, HSE06 single point with band energies (12 atoms, 48 k-points, bands at 3 k-points): 2.3 min on 32 vCPUs (Intel Xeon).", "Our DFT code, HSE06 single point (12 atoms, 48 k-points): 97 s on 32 vCPUs (Intel Xeon).", "Our DFT code, r²SCAN DFPT Γ-point phonons, permittivity and Born charges with their ground state (12 atoms, 72 k-points, further k-points of its own for the field's response): 1.9 min on 16 vCPUs (AMD EPYC).", "pydefect, finite-size charge corrections, 11 runs: 2 to 3 s each on 4 vCPUs, summing to 23 s.", "Its runs, timed or not, include those on the perfect crystal, and the semilocal search for the defect's structures."]}}